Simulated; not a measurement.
{"pair": "P–Re", "atomic_numbers": [15, 75], "series": ["Short-range repulsion between P and another atom", "Short-range repulsion between Re and another atom"], "about": "The energy of two neutral atoms as they're pushed together, over that of the separate atoms in the same method. It sets how an ion scatters and slows in plasma etching, sputtering and implantation. Each value is that of the lowest electronic state found with the nuclei at rest. A real collision can be too fast to stay in that state, and can eject electrons, and in a solid the neighbours change the last few eV.", "method": "All-electron calculations in PySCF, spin-unrestricted, with scalar relativity (spin-free X2C), Gaussian nuclei, density fitting and no spin–orbit coupling. The basis is Dyall's uncontracted all-electron triple-zeta one, to which we added even-tempered diffuse functions, and d and f functions in its gaps. It has no counterpoise correction. Of the functionals, r²SCAN is the main one, and only ωB97M-V has a term for dispersion.", "search": "At each distance r²SCAN searched the spins and the numbers of filled σ, π, δ and φ orbitals, in the like double-zeta basis, with real orbitals and the symmetry C2v. It moved one electron at a time, tried the neighbouring distances' configurations and orbitals, and tried opposite spins on the two atoms. The other methods ranked up to twelve of its configurations within 2 eV of its lowest, in that basis. Its own lowest few and each of theirs were then run in the triple-zeta basis, where each method gives its lowest. They all start from r²SCAN's orbitals, so they can miss a state that it puts higher or lacks, as where Hartree–Fock would part the two spins further, or slide into another of the same symmetry. No solution's stability was tested, so one may be a saddle point, and too high. For each free atom, up to eight within 2 eV were run in every method. A d-block atom was also run from every high-spin filling of its s and d orbitals, and of their hybrids. Under about 100 eV, Hartree–Fock then made a like search of its own for the pair, and gives the lower of its two results. MP2 and CCSD(T) weren't run on that search's states.", "correlated_methods": "CCSD(T) is unrestricted MP2 in the triple-zeta basis, plus the difference between CCSD(T) and MP2 in the double-zeta one, without its highest empty orbitals. For the pair it's the lowest over the configurations that are lowest in r²SCAN, ωB97M-V or MP2. A run with an amplitude over 0.6 has broken down, and isn't counted, for the pair or for an atom. CCSD(T) also needs the same Hartree–Fock determinant in both bases. So under 100 eV it isn't given where a jump in the difference between their MP2 correlation energies suggests otherwise, as at about 0.2% of points. MP2 and CCSD(T) correlate the outer 32 of the 90 electrons, and are given only at distances where a gap still lies between those and the rest. In MP2 tests of four heavy pairs that freeze shallow shells, that raised the repulsion by up to 4% at 20 to 110 eV, and by up to 16% at a few eV.", "formulas": "ZBL, Kr–C and Molière aren't calculations of this pair. They're the general screened Coulomb formulas that simulators of sputtering and implantation use, with the last two on Firsov's screening length, as in SDTrimSP's manual (Mutzke et al., report IPP 2019-02).", "numerical_checks": "A sample of 89 pairs was searched again, about twice as widely. Atoms with open d shells are the hardest to search, and there is one such atom in 39 of those pairs, and two in 14. Of the sample's 1845 distances, the second search was over 0.05 eV lower at 5 (at worst by 0.08 eV, for Mg–La at 2.2 Å, or 4% of its energy of 2.11 eV), and the first at 4 (at worst by 0.12 eV, for Br–Zr at 2 Å, or 7.1% of its energy of -1.67 eV). At 24 test geometries of 12 pairs, a much finer grid, exact integrals on the same density, and dropping fewer nearly dependent functions each moved r²SCAN's repulsion by at most 0.004 eV, and at most 0.7%.", "lab_check": "This sort of pair hasn't been checked against measurements, which we have only for pairs of noble gases. Pairs of noble gases missed our check against 26 curves of 14 pairs, which were fitted to the scattering of fast beams between 1954 and 1974, and mostly come from one review (Leonas, Sov. Phys. Usp. 15, 266 (1973)). At the middles of those curves, from 0.4 to 78 eV, r²SCAN's closest approach is off by a mean 5.4% (the mark was 5%, the signed mean is +3.7% and the worst 13%), CCSD(T)'s by 5.4% and the ZBL formula's by 9.7%. In its changes between pairs, of a mean 0.61 Å, r²SCAN is off by 21% (the mark was a third), with the right sign in 219 of the 222 over 0.1 Å.", "doubts": ["All the methods lack spin–orbit coupling, which is strong in Re. In rough tests of six pairs with W, Pt, Pb or Bi (smeared r²SCAN without spin, in the double-zeta basis), it raised the repulsion by 8 to 48% at 2 to 5 eV, and moved it by up to 5% near 35 eV, and by at most 0.6% over 200 eV. So the last few eV are probably too low, and the free atom's spin needn't be the real one's."], "free_atoms_in_r²SCAN": {"P": {"spin": 3, "highest_filled_level_eV": -6.68}, "Re": {"spin": 5, "highest_filled_level_eV": -4.91}}, "energies_eV": [{"distance_Å": 0.25, "r²SCAN": 10424.5, "LDA": 10408.2, "PBE0": 10420.9, "ωB97M-V": 10424.4, "Hartree–Fock": 10428.4, "MP2": 10431.0, "CCSD(T)": 10430.6, "ZBL": 11259.1, "Kr–C": 10552.4, "Molière": 10686.8}, {"distance_Å": 0.3, "r²SCAN": 6644.1, "LDA": 6630.4, "PBE0": 6641.9, "ωB97M-V": 6644.9, "Hartree–Fock": 6650.4, "ZBL": 7260.2, "Kr–C": 6804.6, "Molière": 7173.5}, {"distance_Å": 0.35, "r²SCAN": 4449.9, "LDA": 4437.9, "PBE0": 4448.2, "ωB97M-V": 4450.8, "Hartree–Fock": 4456.1, "ZBL": 4889.6, "Kr–C": 4572.6, "Molière": 5036.1}, {"distance_Å": 0.4, "r²SCAN": 3091.1, "LDA": 3079.9, "PBE0": 3089.6, "ωB97M-V": 3092.0, "Hartree–Fock": 3098.3, "ZBL": 3406.8, "Kr–C": 3171.7, "Molière": 3647.4}, {"distance_Å": 0.45, "r²SCAN": 2189.0, "LDA": 2179.4, "PBE0": 2187.7, "ωB97M-V": 2189.8, "Hartree–Fock": 2195.4, "ZBL": 2439.2, "Kr–C": 2257.0, "Molière": 2701.0}, {"distance_Å": 0.5, "r²SCAN": 1574.0, "LDA": 1565.8, "PBE0": 1573.0, "ωB97M-V": 1574.6, "Hartree–Fock": 1579.5, "ZBL": 1785.6, "Kr–C": 1640.5, "Molière": 2033.1}, {"distance_Å": 0.6, "r²SCAN": 863.0, "LDA": 856.6, "PBE0": 862.6, "ωB97M-V": 863.7, "Hartree–Fock": 868.1, "MP2": 864.4, "CCSD(T)": 865.2, "ZBL": 1008.1, "Kr–C": 912.2, "Molière": 1192.6}, {"distance_Å": 0.7, "r²SCAN": 509.5, "LDA": 504.4, "PBE0": 509.7, "ωB97M-V": 510.5, "Hartree–Fock": 515.3, "MP2": 510.6, "CCSD(T)": 511.6, "ZBL": 599.7, "Kr–C": 534.6, "Molière": 722.1}, {"distance_Å": 0.8, "r²SCAN": 313.2, "LDA": 308.5, "PBE0": 313.5, "ωB97M-V": 314.2, "Hartree–Fock": 319.6, "MP2": 313.8, "CCSD(T)": 315.1, "ZBL": 370.9, "Kr–C": 325.7, "Molière": 446.9}, {"distance_Å": 0.9, "r²SCAN": 193.8, "LDA": 189.6, "PBE0": 194.1, "ωB97M-V": 194.7, "Hartree–Fock": 200.7, "MP2": 194.0, "CCSD(T)": 195.5, "ZBL": 236.4, "Kr–C": 204.3, "Molière": 281.2}, {"distance_Å": 1.0, "r²SCAN": 120.3, "LDA": 116.6, "PBE0": 120.5, "ωB97M-V": 121.0, "Hartree–Fock": 127.2, "MP2": 120.1, "CCSD(T)": 121.6, "ZBL": 154.5, "Kr–C": 130.9, "Molière": 179.1}, {"distance_Å": 1.1, "r²SCAN": 75.48, "LDA": 72.23, "PBE0": 75.76, "ωB97M-V": 76.08, "Hartree–Fock": 82.15, "MP2": 75.04, "CCSD(T)": 76.59, "ZBL": 103.2, "Kr–C": 85.29, "Molière": 115.2}, {"distance_Å": 1.2, "r²SCAN": 47.79, "LDA": 45.21, "PBE0": 48.16, "ωB97M-V": 48.46, "Hartree–Fock": 53.62, "MP2": 47.78, "CCSD(T)": 49.0, "ZBL": 70.22, "Kr–C": 56.27, "Molière": 74.78}, {"distance_Å": 1.3, "r²SCAN": 29.56, "LDA": 27.22, "PBE0": 29.85, "ωB97M-V": 30.11, "Hartree–Fock": 35.06, "MP2": 29.6, "CCSD(T)": 30.66, "ZBL": 48.61, "Kr–C": 37.49, "Molière": 48.86}, {"distance_Å": 1.4, "r²SCAN": 17.05, "LDA": 14.81, "PBE0": 17.27, "ωB97M-V": 17.42, "Hartree–Fock": 22.24, "MP2": 16.91, "CCSD(T)": 17.87, "ZBL": 34.19, "Kr–C": 25.18, "Molière": 32.12}, {"distance_Å": 1.5, "r²SCAN": 8.648, "LDA": 6.55, "PBE0": 8.883, "ωB97M-V": 9.032, "Hartree–Fock": 13.77, "MP2": 8.438, "CCSD(T)": 9.378, "ZBL": 24.39, "Kr–C": 17.02, "Molière": 21.22}, {"distance_Å": 1.6, "r²SCAN": 3.244, "LDA": 1.259, "PBE0": 3.495, "ωB97M-V": 3.652, "Hartree–Fock": 8.329, "MP2": 3.03, "CCSD(T)": 3.904, "ZBL": 17.64, "Kr–C": 11.56, "Molière": 14.08}, {"distance_Å": 1.8, "r²SCAN": -2.083, "LDA": -3.923, "PBE0": -1.806, "ωB97M-V": -1.607, "Hartree–Fock": 2.795, "MP2": -2.128, "CCSD(T)": -1.5, "ZBL": 9.548, "Kr–C": 5.408, "Molière": 6.272}, {"distance_Å": 2.0, "r²SCAN": -3.412, "LDA": -5.224, "PBE0": -3.182, "ωB97M-V": -2.916, "Hartree–Fock": 0.537, "MP2": -3.199, "CCSD(T)": -2.92, "ZBL": 5.377, "Kr–C": 2.564, "Molière": 2.828}], "closest_approach": {"about": "The turning point of a head-on collision with that energy in the centre-of-mass frame, by interpolating each method's energies.", "values": [{"energy_eV": 1, "distance_Å": {"r²SCAN": 1.659, "LDA": 1.607, "PBE0": 1.667, "ωB97M-V": 1.672, "Hartree–Fock": 1.933, "MP2": 1.653, "CCSD(T)": 1.679, "ZBL": 2.649, "Kr–C": 2.256, "Molière": 2.265}, "formulas'_errors_in_%_of_r²SCAN's_distance": {"ZBL": 59.7, "Kr–C": 36.0, "Molière": 36.5}, "of_the_methods_but_Hartree–Fock": {"spread_in_%_of_r²SCAN's_distance": 4.3, "against_ZBL": "all stop the atoms closer together"}}, {"energy_eV": 3, "distance_Å": {"r²SCAN": 1.606, "LDA": 1.561, "PBE0": 1.612, "ωB97M-V": 1.616, "Hartree–Fock": 1.789, "MP2": 1.601, "CCSD(T)": 1.622, "ZBL": 2.215, "Kr–C": 1.958, "Molière": 1.985}, "formulas'_errors_in_%_of_r²SCAN's_distance": {"ZBL": 37.9, "Kr–C": 21.9, "Molière": 23.6}, "of_the_methods_but_Hartree–Fock": {"spread_in_%_of_r²SCAN's_distance": 3.8, "against_ZBL": "all stop the atoms closer together"}}, {"energy_eV": 10, "distance_Å": {"r²SCAN": 1.481, "LDA": 1.453, "PBE0": 1.484, "ωB97M-V": 1.486, "Hartree–Fock": 1.565, "MP2": 1.478, "CCSD(T)": 1.491, "ZBL": 1.784, "Kr–C": 1.638, "Molière": 1.684}, "formulas'_errors_in_%_of_r²SCAN's_distance": {"ZBL": 20.5, "Kr–C": 10.6, "Molière": 13.7}, "of_the_methods_but_Hartree–Fock": {"spread_in_%_of_r²SCAN's_distance": 2.6, "against_ZBL": "all stop the atoms closer together"}}, {"energy_eV": 30, "distance_Å": {"r²SCAN": 1.297, "LDA": 1.282, "PBE0": 1.299, "ωB97M-V": 1.301, "Hartree–Fock": 1.335, "MP2": 1.297, "CCSD(T)": 1.304, "ZBL": 1.438, "Kr–C": 1.356, "Molière": 1.416}, "formulas'_errors_in_%_of_r²SCAN's_distance": {"ZBL": 10.9, "Kr–C": 4.5, "Molière": 9.2}, "of_the_methods_but_Hartree–Fock": {"spread_in_%_of_r²SCAN's_distance": 1.7, "against_ZBL": "all stop the atoms closer together"}}, {"energy_eV": 100, "distance_Å": {"r²SCAN": 1.039, "LDA": 1.032, "PBE0": 1.04, "ωB97M-V": 1.041, "Hartree–Fock": 1.055, "MP2": 1.039, "CCSD(T)": 1.042, "ZBL": 1.108, "Kr–C": 1.062, "Molière": 1.133}, "formulas'_errors_in_%_of_r²SCAN's_distance": {"ZBL": 6.6, "Kr–C": 2.2, "Molière": 9.0}, "of_the_methods_but_Hartree–Fock": {"spread_in_%_of_r²SCAN's_distance": 1.0, "against_ZBL": "all stop the atoms closer together"}}, {"energy_eV": 300, "distance_Å": {"r²SCAN": 0.809, "LDA": 0.806, "PBE0": 0.809, "ωB97M-V": 0.81, "Hartree–Fock": 0.813, "MP2": 0.809, "CCSD(T)": 0.81, "ZBL": 0.846, "Kr–C": 0.817, "Molière": 0.886}, "formulas'_errors_in_%_of_r²SCAN's_distance": {"ZBL": 4.6, "Kr–C": 1.0, "Molière": 9.5}, "of_the_methods_but_Hartree–Fock": {"spread_in_%_of_r²SCAN's_distance": 0.6, "against_ZBL": "all stop the atoms closer together"}}, {"energy_eV": 1000, "distance_Å": {"r²SCAN": 0.574, "LDA": 0.573, "PBE0": 0.574, "ωB97M-V": 0.574, "Hartree–Fock": 0.575, "ZBL": 0.601, "Kr–C": 0.584, "Molière": 0.635}, "formulas'_errors_in_%_of_r²SCAN's_distance": {"ZBL": 4.8, "Kr–C": 1.7, "Molière": 10.5}, "of_the_methods_but_Hartree–Fock": {"spread_in_%_of_r²SCAN's_distance": 0.2, "against_ZBL": "all stop the atoms closer together"}}, {"energy_eV": 3000, "distance_Å": {"r²SCAN": 0.4042, "LDA": 0.4037, "PBE0": 0.4042, "ωB97M-V": 0.4043, "Hartree–Fock": 0.4046, "ZBL": 0.4186, "Kr–C": 0.4079, "Molière": 0.4322}, "formulas'_errors_in_%_of_r²SCAN's_distance": {"ZBL": 3.6, "Kr–C": 0.9, "Molière": 6.9}, "of_the_methods_but_Hartree–Fock": {"spread_in_%_of_r²SCAN's_distance": 0.1, "against_ZBL": "all stop the atoms closer together"}}]}, "momentum_transfer_cross_section": {"about": "The classical scattering integral of 1 − cos θ over the impact area, at that energy in the centre-of-mass frame, by our own quadrature. A calculated curve counts only where it's positive, so the pair's attraction is left out. The nuclear stopping is the energy that the moving atom loses to one at rest, integrated over the impact area, and so is that area times half its loss in a head-on collision. It's for the elements' mean masses, and leaves out electronic stopping.", "values": [{"energy_eV": 100, "area_Å²": {"r²SCAN": 3.97, "LDA": 3.9, "PBE0": 3.97, "ωB97M-V": 3.98, "MP2": 3.96, "CCSD(T)": 3.99, "ZBL": 4.52, "Kr–C": 4.13, "Molière": 4.62}, "formulas'_errors_in_%_of_r²SCAN's_area": {"ZBL": 13.9, "Kr–C": 4.0, "Molière": 16.5}, "nuclear_stopping": {"P on Re": {"energy_in_the_laboratory_eV": 117, "eV_Å²": {"r²SCAN": 113.0, "ZBL": 129.0}}, "Re on P": {"energy_in_the_laboratory_eV": 701, "eV_Å²": {"r²SCAN": 680.0, "ZBL": 774.0}}}}, {"energy_eV": 300, "area_Å²": {"r²SCAN": 2.47, "LDA": 2.45, "PBE0": 2.47, "ωB97M-V": 2.48, "MP2": 2.47, "CCSD(T)": 2.48, "ZBL": 2.71, "Kr–C": 2.52, "Molière": 2.93}, "formulas'_errors_in_%_of_r²SCAN's_area": {"ZBL": 9.4, "Kr–C": 1.9, "Molière": 18.3}, "nuclear_stopping": {"P on Re": {"energy_in_the_laboratory_eV": 350, "eV_Å²": {"r²SCAN": 212.0, "ZBL": 232.0}}, "Re on P": {"energy_in_the_laboratory_eV": 2104, "eV_Å²": {"r²SCAN": 1270.0, "ZBL": 1390.0}}}}, {"energy_eV": 1000, "area_Å²": {"r²SCAN": 1.3, "LDA": 1.3, "PBE0": 1.3, "ωB97M-V": 1.31, "ZBL": 1.42, "Kr–C": 1.34, "Molière": 1.59}, "formulas'_errors_in_%_of_r²SCAN's_area": {"ZBL": 9.0, "Kr–C": 2.4, "Molière": 21.6}, "nuclear_stopping": {"P on Re": {"energy_in_the_laboratory_eV": 1166, "eV_Å²": {"r²SCAN": 372.0, "ZBL": 406.0}}, "Re on P": {"energy_in_the_laboratory_eV": 7012, "eV_Å²": {"r²SCAN": 2240.0, "ZBL": 2440.0}}}}, {"energy_eV": 3000, "area_Å²": {"r²SCAN": 0.667, "LDA": 0.665, "PBE0": 0.667, "ωB97M-V": 0.667, "ZBL": 0.721, "Kr–C": 0.683, "Molière": 0.791}, "formulas'_errors_in_%_of_r²SCAN's_area": {"ZBL": 8.0, "Kr–C": 2.3, "Molière": 18.5}, "nuclear_stopping": {"P on Re": {"energy_in_the_laboratory_eV": 3499, "eV_Å²": {"r²SCAN": 571.0, "ZBL": 617.0}}, "Re on P": {"energy_in_the_laboratory_eV": 21035, "eV_Å²": {"r²SCAN": 3430.0, "ZBL": 3710.0}}}}]}, "electronic_states": {"about": "In r²SCAN. The screening is the energy as a share of the bare nuclei's repulsion. The spin is the excess of electrons with one spin over those with the other, or 2S. Where S² is well over S(S + 1), the determinant mixes several spin states, and its spin needn't be the true ground state's. Other methods' spins are given where their lowest configuration's differs. A dipole is positive if the second atom's end is. The next configuration's energy is over the lowest's, and is given only where one that was run lies within 1 eV. It has to differ in its numbers of σ, π, δ or φ electrons, or of doubly filled orbitals.", "values": [{"distance_Å": 0.25, "screening": 0.161, "electrons": "34 σ, 36 π, 16 δ, 4 φ", "spin": 0, "S²": 0.0, "highest_filled_level_eV": -4.51, "dipole_D": -0.67, "starts_tried": 7}, {"distance_Å": 0.3, "screening": 0.123, "electrons": "33 σ, 37 π, 16 δ, 4 φ", "spin": 2, "S²": 2.01, "highest_filled_level_eV": -3.32, "dipole_D": -2.47, "next_configuration_eV": 0.62, "starts_tried": 12}, {"distance_Å": 0.35, "screening": 0.0961, "electrons": "32 σ, 38 π, 16 δ, 4 φ", "spin": 2, "S²": 2.01, "highest_filled_level_eV": -4.04, "dipole_D": -2.3, "next_configuration_eV": 0.32, "starts_tried": 12}, {"distance_Å": 0.4, "screening": 0.0763, "electrons": "34 σ, 36 π, 16 δ, 4 φ", "spin": 0, "S²": 0.0, "highest_filled_level_eV": -3.56, "dipole_D": -2.7, "spin_in_other_methods": {"Hartree–Fock": 2}, "next_configuration_eV": 0.33, "starts_tried": 13}, {"distance_Å": 0.45, "screening": 0.0608, "electrons": "34 σ, 36 π, 16 δ, 4 φ", "spin": 0, "S²": 0.0, "highest_filled_level_eV": -4.88, "dipole_D": -1.74, "starts_tried": 8}, {"distance_Å": 0.5, "screening": 0.0486, "electrons": "34 σ, 36 π, 16 δ, 4 φ", "spin": 0, "S²": 0.0, "highest_filled_level_eV": -4.7, "dipole_D": -1.53, "starts_tried": 7}, {"distance_Å": 0.6, "screening": 0.032, "electrons": "34 σ, 36 π, 16 δ, 4 φ", "spin": 0, "S²": 0.0, "highest_filled_level_eV": -4.57, "dipole_D": -1.51, "spin_in_other_methods": {"Hartree–Fock": 2}, "next_configuration_eV": 0.17, "starts_tried": 10}, {"distance_Å": 0.7, "screening": 0.022, "electrons": "33 σ, 37 π, 16 δ, 4 φ", "spin": 2, "S²": 2.01, "highest_filled_level_eV": -4.39, "dipole_D": 0.19, "spin_in_other_methods": {"LDA": 0, "MP2": 0, "CCSD(T)": 0}, "next_configuration_eV": 0.38, "starts_tried": 11}, {"distance_Å": 0.8, "screening": 0.0155, "electrons": "33 σ, 37 π, 16 δ, 4 φ", "spin": 2, "S²": 2.01, "highest_filled_level_eV": -4.24, "dipole_D": 0.67, "spin_in_other_methods": {"LDA": 0, "MP2": 0, "CCSD(T)": 0}, "next_configuration_eV": 0.11, "starts_tried": 11}, {"distance_Å": 0.9, "screening": 0.0108, "electrons": "34 σ, 36 π, 16 δ, 4 φ", "spin": 0, "S²": 0.0, "highest_filled_level_eV": -4.51, "dipole_D": 0.55, "spin_in_other_methods": {"Hartree–Fock": 2}, "next_configuration_eV": 0.53, "starts_tried": 8}, {"distance_Å": 1.0, "screening": 0.00743, "electrons": "34 σ, 36 π, 16 δ, 4 φ", "spin": 0, "S²": 0.0, "highest_filled_level_eV": -4.57, "dipole_D": 1.36, "starts_tried": 14}, {"distance_Å": 1.1, "screening": 0.00513, "electrons": "34 σ, 36 π, 16 δ, 4 φ", "spin": 0, "S²": 0.0, "highest_filled_level_eV": -4.53, "dipole_D": 1.47, "starts_tried": 17}, {"distance_Å": 1.2, "screening": 0.00354, "electrons": "35 σ, 36 π, 15 δ, 4 φ", "spin": 2, "S²": 2.01, "highest_filled_level_eV": -4.49, "dipole_D": -1.44, "spin_in_other_methods": {"LDA": 0}, "next_configuration_eV": 0.36, "starts_tried": 36}, {"distance_Å": 1.3, "screening": 0.00237, "electrons": "35 σ, 36 π, 15 δ, 4 φ", "spin": 2, "S²": 2.01, "highest_filled_level_eV": -4.22, "dipole_D": -0.8, "next_configuration_eV": 0.43, "starts_tried": 39}, {"distance_Å": 1.4, "screening": 0.00147, "electrons": "36 σ, 36 π, 14 δ, 4 φ", "spin": 0, "S²": 1.0, "highest_filled_level_eV": -4.98, "dipole_D": -0.38, "spin_in_other_methods": {"LDA": 2, "PBE0": 2, "ωB97M-V": 2, "Hartree–Fock": 2, "MP2": 2, "CCSD(T)": 2}, "next_configuration_eV": 0.38, "starts_tried": 33}, {"distance_Å": 1.5, "screening": 0.000801, "electrons": "36 σ, 36 π, 14 δ, 4 φ", "spin": 0, "S²": 1.0, "highest_filled_level_eV": -5.21, "dipole_D": 0.16, "spin_in_other_methods": {"LDA": 2, "PBE0": 2, "ωB97M-V": 2, "Hartree–Fock": 2, "MP2": 2, "CCSD(T)": 2}, "next_configuration_eV": 0.64, "starts_tried": 33}, {"distance_Å": 1.6, "screening": 0.00032, "electrons": "36 σ, 36 π, 14 δ, 4 φ", "spin": 0, "S²": 1.0, "highest_filled_level_eV": -5.31, "dipole_D": 0.54, "spin_in_other_methods": {"LDA": 2, "PBE0": 2, "ωB97M-V": 2, "Hartree–Fock": 2, "MP2": 2, "CCSD(T)": 2}, "next_configuration_eV": 0.74, "starts_tried": 33}, {"distance_Å": 1.8, "screening": -0.000231, "electrons": "36 σ, 36 π, 14 δ, 4 φ", "spin": 0, "S²": 1.0, "highest_filled_level_eV": -5.4, "dipole_D": 1.06, "spin_in_other_methods": {"LDA": 2, "PBE0": 2, "ωB97M-V": 2, "Hartree–Fock": 2, "CCSD(T)": 2}, "next_configuration_eV": 0.73, "starts_tried": 33}, {"distance_Å": 2.0, "screening": -0.000421, "electrons": "36 σ, 36 π, 14 δ, 4 φ", "spin": 2, "S²": 2.21, "highest_filled_level_eV": -4.67, "dipole_D": 1.27, "spin_in_other_methods": {"Hartree–Fock": 4, "MP2": 0}, "next_configuration_eV": 0.26, "starts_tried": 38}]}, "convergence_with_the_basis": [{"distance_Å": 0.4, "r²SCAN_eV": {"double_zeta": 3120.5, "triple_zeta": 3091.1, "quadruple_zeta": 3087.0}, "triple_over_quadruple_in_%": 0.1}, {"distance_Å": 0.8, "r²SCAN_eV": {"double_zeta": 318.3, "triple_zeta": 313.2, "quadruple_zeta": 312.2}, "triple_over_quadruple_in_%": 0.3}, {"distance_Å": 1.3, "r²SCAN_eV": {"double_zeta": 30.3, "triple_zeta": 29.56, "quadruple_zeta": 29.35}, "triple_over_quadruple_in_%": 0.7}, {"distance_Å": 1.6, "r²SCAN_eV": {"double_zeta": 3.566, "triple_zeta": 3.244, "quadruple_zeta": 3.177}, "triple_over_quadruple_in_%": 2.1}], "against_VASP": {"about": "How close VASP's PAW files can come. These are other runs than those above: r²SCAN without spin and with Fermi smearing of 0.3 eV, for the pair and its atoms, so that both codes treat spin and occupations alike. The values are free energies. VASP had its PBE-made files, a cubic box of 11 Å and the stated cutoff. Its error is against PySCF with all electrons, and includes those of its frozen cores, its overlapping spheres, its cutoff and its box, and that of PySCF's basis. The box's reached 3.5% in tests with Cs, at 3 eV. VASP's error is given as a percentage only where the all-electron repulsion is over 3 eV. A null is a run that didn't converge or finish, as VASP's may not where its spheres overlap far.", "values": [{"distance_Å": 0.9, "all_electrons_eV": 189.5, "VASP_eV": {"P and Re at 400 eV": 88.94, "P and Re_pv at 400 eV": 117.6, "P_h and Re_sv_GW at 900 eV": 166.3}, "error_in_%": {"P and Re at 400 eV": -53.1, "P and Re_pv at 400 eV": -37.9, "P_h and Re_sv_GW at 900 eV": -12.3}}, {"distance_Å": 1.0, "all_electrons_eV": 116.1, "VASP_eV": {"P and Re at 400 eV": 63.13, "P and Re_pv at 400 eV": 79.43, "P_h and Re_sv_GW at 900 eV": 107.9}, "error_in_%": {"P and Re at 400 eV": -45.6, "P and Re_pv at 400 eV": -31.6, "P_h and Re_sv_GW at 900 eV": -7.1}}, {"distance_Å": 1.1, "all_electrons_eV": 71.21, "VASP_eV": {"P and Re at 400 eV": 44.47, "P and Re_pv at 400 eV": 53.54, "P_h and Re_sv_GW at 900 eV": 67.71}, "error_in_%": {"P and Re at 400 eV": -37.6, "P and Re_pv at 400 eV": -24.8, "P_h and Re_sv_GW at 900 eV": -4.9}}, {"distance_Å": 1.2, "all_electrons_eV": 43.45, "VASP_eV": {"P and Re at 400 eV": 30.71, "P and Re_pv at 400 eV": 35.48, "P_h and Re_sv_GW at 900 eV": 41.93}, "error_in_%": {"P and Re at 400 eV": -29.3, "P and Re_pv at 400 eV": -18.3, "P_h and Re_sv_GW at 900 eV": -3.5}}, {"distance_Å": 1.3, "all_electrons_eV": 25.32, "VASP_eV": {"P and Re at 400 eV": 20.03, "P and Re_pv at 400 eV": 22.3, "P_h and Re_sv_GW at 900 eV": 24.73}, "error_in_%": {"P and Re at 400 eV": -20.9, "P and Re_pv at 400 eV": -11.9, "P_h and Re_sv_GW at 900 eV": -2.3}}, {"distance_Å": 1.4, "all_electrons_eV": 13.02, "VASP_eV": {"P and Re at 400 eV": 11.27, "P and Re_pv at 400 eV": 12.26, "P_h and Re_sv_GW at 900 eV": 12.82}, "error_in_%": {"P and Re at 400 eV": -13.4, "P and Re_pv at 400 eV": -5.8, "P_h and Re_sv_GW at 900 eV": -1.5}}, {"distance_Å": 1.5, "all_electrons_eV": 4.798, "VASP_eV": {"P and Re at 400 eV": 4.388, "P and Re_pv at 400 eV": 4.8, "P_h and Re_sv_GW at 900 eV": 4.727}, "error_in_%": {"P and Re at 400 eV": -8.5, "P and Re_pv at 400 eV": 0.0, "P_h and Re_sv_GW at 900 eV": -1.5}}, {"distance_Å": 1.6, "all_electrons_eV": -0.532, "VASP_eV": {"P and Re at 400 eV": -0.561, "P and Re_pv at 400 eV": -0.392, "P_h and Re_sv_GW at 900 eV": -0.566}}, {"distance_Å": 1.8, "all_electrons_eV": -5.8, "VASP_eV": {"P and Re at 400 eV": -5.768, "P and Re_pv at 400 eV": -5.747, "P_h and Re_sv_GW at 900 eV": -5.81}}, {"distance_Å": 2.0, "all_electrons_eV": -7.145, "VASP_eV": {"P and Re at 400 eV": -7.129, "P and Re_pv at 400 eV": -7.133, "P_h and Re_sv_GW at 900 eV": -7.145}}, {"distance_Å": 2.2, "all_electrons_eV": -6.743, "VASP_eV": {"P and Re at 400 eV": -6.719, "P and Re_pv at 400 eV": -6.727, "P_h and Re_sv_GW at 900 eV": -6.736}}]}, "run_times": ["a free atom's levels in PySCF, in r²SCAN and then Hartree–Fock, to choose its frozen core, 2 runs (1 atoms): 3 to 19 s each on 16 vCPUs (AMD EPYC).", "all-electron runs of a free atom in PySCF: a search of its configurations in r²SCAN, and then LDA, PBE0, ωB97M-V, Hartree–Fock, MP2 and CCSD(T), 2 runs (1 atoms): 6 to 233 s each on 16 vCPUs (AMD EPYC).", "all-electron runs of the pair at each distance in PySCF: a search of its configurations in r²SCAN, and then LDA, PBE0, ωB97M-V, Hartree–Fock, MP2 and CCSD(T) (2 atoms): 3,921 s on 32 vCPUs (Intel Xeon).", "a search of the pair's configurations, in all-electron Hartree–Fock in PySCF (2 atoms): 2,400 s on 16 vCPUs (AMD EPYC).", "all-electron runs of a free atom in PySCF, from each high-spin filling of its s and d orbitals: r²SCAN, LDA, PBE0, ωB97M-V, Hartree–Fock, MP2 and CCSD(T) (1 atoms): 267 s on 16 vCPUs (Intel Xeon).", "all-electron r²SCAN single points without spin in PySCF, of the pair and its atoms (2 atoms): 205 s on 16 vCPUs (Intel Xeon)."]}